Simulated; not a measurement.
{"fragment": "HfHF", "formula": "HfHF", "face": "HfN(100)", "about": "Part of a network of reactions for the thermal atomic layer deposition of HfN on itself. The slab was cut from the crystal at rev-vdW-DF2's lattice (a = 4.529 Å), and is 6.9 Å thick, with its lowest 50% of atoms held and Hf and N outermost. In rev-vdW-DF2 it had the lowest surface energy of 6 endings with the film's own formula, of 6 low-index faces that aren't polar, each in its smallest cell. In rev-vdW-DF2's tests of this slab with Cl, CO and an adatom, a finer k-mesh than the energies' moved an energy of adsorption by up to 0.02 eV (1.1%), a wider cell (where the site was the same) by 0.01 eV (0.6%), and more held layers by 0.07 eV (3.0%), where the percentages are of those energies' mean size. Its low work function can bring the program's warning of density in the vacuum, but 7.5 Å more vacuum moved the energies of NH₃, NH₂ and Br by at most 0.001 eV (0.1% of their binding). Vibrations are taken on a rigid slab, so by the reduced mass the stretch of a bond to one of its N, other than H's, can be a quarter or more too low.", "method": "Plane-wave PAW DFT. rev-vdW-DF2 made the structures and vibrations, from starts that learned potentials proposed, and r²SCAN+rVV10, optB88-vdW and RPBE are single points on those structures. optB88-vdW is close kin to rev-vdW-DF2, so their agreement shows little, and RPBE has no dispersion, so it binds large fragments too weakly. A star marks what is adsorbed. Each fragment is alone in its cell on a clean face, where a film that grows is crowded and rough. Energies are electronic, with no zero-point energy unless they say so. The slab is Hf40N40, with its lowest 40 atoms held, in a cell of 1.03 nm² by 25 Å, with a dipole correction. Its k-mesh is 2×2 shifted for structures and 3×3 for energies, which are extrapolated from a Gaussian smearing of 0.2 eV. Each energy had a search for lower electronic states. rev-vdW-DF2's also tested for a magnet, and the other methods have spin only where it found one. Free molecules and solids were relaxed in rev-vdW-DF2 too, in cells and meshes of their own, and each method has one cutoff for them and the slab. Atoms count as bonded within 1.22 times the sum of their covalent radii plus 0.1 Å, and hollows of different stacking aren't told apart. Wavenumbers are with the slab held still, so by the reduced mass the stretch of a bond to one of its atoms is too low, by up to about half where that atom is much the lighter.", "search": "The learned potential PET-MAD relaxed 40 starts, which were made by docking it at random sites. It then tried 16 changes to the lowest. Another learned potential relaxed 96 more starts. DFT relaxed 3 of the proposed structures.", "known_errors": ["Against 9 binding energies of H, O and small molecules on Ru, Rh and Ir, derived from measurements, the mean absolute error was 0.33 eV (29% of the mean size) in rev-vdW-DF2, 0.49 (43%) in r²SCAN+rVV10, 0.33 (29%) in optB88-vdW and 0.29 (25%) in RPBE. In rev-vdW-DF2, all of them were too strong. RPBE's error is mostly that of NH₃ and two alkanes, which it binds too weakly or not at all. In rev-vdW-DF2, 7 differences between them of over 0.2 eV (0.61 on average) were 25% off, and 100% had the right sign. So rev-vdW-DF2 missed our pass mark (0.2 eV and 25%, with differences under 50% off and 85% right in sign). Trends between faces are barely tested. No measured case had a halogen, a precursor or a large ligand, or was on Mo or a compound.", "In all 26 whole reactions that were checked against tabulated enthalpies (of metal halides, carbonyls and RuO₄), all four methods put the way from the gaseous precursor to the film too far uphill, by a mean 1.6 to 1.9 eV a molecule (47% to 57% of the mean size). Their spread doesn't show this error, and how it's shared among the steps is unknown.", "A random 75 early fragments were searched again, about three times as hard and from another seed. In rev-vdW-DF2 that found a state over 0.1 eV lower (3% of a mean formation energy) in 6 of them, by at most 0.8 eV. The larger ones among them had had about 50 to 65 starts on PET-MAD, where later ones have 112."], "formation_energy_eV": {"reaction": "Hf(solid) + HF(g) → HfHF*", "rev-vdW-DF2": -2.07, "r²SCAN+rVV10": -2.37, "optB88-vdW": -2.3, "RPBE": -1.52, "range": "0.85 eV, 41% of their mean size (0.30 eV without RPBE)", "signs": "agree"}, "in_rev-vdW-DF2": {"bonded": "Hf to 4 Hf and 1 N; F to 1 Hf; H to 1 Hf", "bonds_to_the_slab_Å": {"Hf1–N(s)": [2.04], "Hf1–Hf(s)": [3.09, 3.1, 3.1, 3.11], "F2–Hf(s)": [2.25], "H3–Hf(s)": [2.03]}, "own_bonds_Å": {"Hf1–F2": 2.06, "Hf1–H3": 2.01}, "bader_charge_e": -0.37, "bader_charges_e": {"Hf1": 1.08, "F2": -0.79, "H3": -0.65}, "work_function_eV": {"clean": 2.87, "with_it": 3.04}, "d_band_centre_of_the_bonded_atoms_when_clean_eV": 1.44, "largest_move_of_a_slab_atom_Å": 0.12, "wavenumbers_cm-1": "68 88 139 162 246 432 532 1074 1288", "poses_and_their_eV_above_it_on_the_structures_mesh": [["Hf to 4 Hf and 1 N; F to 1 Hf; H to 1 Hf", 0.0], ["Hf to 4 Hf and 1 N; H to 1 Hf", 0.25]], "structure_Å": "Hf1 0.00 0.00 2.00; F2 1.84 -0.92 2.19; H3 -1.80 0.90 1.98; Hf(s) -1.06 -2.08 -0.05; Hf(s) 1.03 2.09 -0.05; Hf(s) -2.09 1.04 -0.03; Hf(s) 2.06 -1.04 -0.05; N(s) -0.02 0.00 -0.04"}, "run_times": ["a search for a fragment's poses with the learned potential PET-MAD (83 atoms): 172 s on 16 vCPUs (Intel Xeon).", "relaxations with a learned potential, and not DFT (83 atoms): 14 s on one shared H100.", "rev-vdW-DF2 relaxation of a slab, 4 runs (80 to 83 atoms): 41 to 398 s each on 16 vCPUs (AMD EPYC, Intel Xeon).", "rev-vdW-DF2 single point on a slab, with a search for lower electronic states, 3 runs (80 to 83 atoms): 50 to 641 s each on 16 vCPUs (AMD EPYC, Intel Xeon).", "r²SCAN+rVV10 single point on a slab, with a search for lower electronic states, 2 runs (80 to 83 atoms): 185 to 263 s each on 16 vCPUs (AMD EPYC, Intel Xeon).", "optB88-vdW single point on a slab, with a search for lower electronic states, 2 runs (80 to 83 atoms): 68 to 108 s each on 16 vCPUs (AMD EPYC, Intel Xeon).", "RPBE single point on a slab, with a search for lower electronic states, 2 runs (80 to 83 atoms): 60 to 88 s each on 16 vCPUs (AMD EPYC, Intel Xeon).", "rev-vdW-DF2 force constants of an adsorbate by finite differences in the DFT code (83 atoms): 305 s on 16 vCPUs (AMD EPYC)."]}